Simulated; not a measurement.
{"formula": "V6AuGe", "space_group": "Pm-3", "property": "orbital make-up of the electronic states", "method": {"name": "r²SCAN, with Löwdin's projections of the states", "program": "our DFT code", "known_error": "In our tests on 61 crystals, our DFT code and VASP agreed within 0.05 eV on a centre and 1 point on a share nine times in ten, but another choice of orbitals often changes a share by 10 to 60% of itself, and typically moves a centre by 0.1 eV, or by 0.3 for an early metal's d and 0.7 for a metal's p."}, "notes": ["Our DFT code projects the states on free atoms' orbitals, made orthogonal by Löwdin's method, and our own script averages over energy, so counts and shares are approximate.", "A shell's centre is the mean energy of the middle 80% of its filled states, over all its element's atoms, and its marks are the means around their 10% and 90% points. Its count includes its share of the bonds, so a formally empty shell has one too.", "Energies are from the Fermi level, and states are counted down to −12 eV, or −17 for V 3d, Ge 4s and Ge 4p. A shell may have gaps between its marks, so its centre is a mean and needn't be a level. Weight in a distant band can pull a mark far out, and the centre too.", "Densities of states are of both spins, and are converged to about 5%, except beside narrow peaks and in dips. Those at the Fermi level are averaged over about 0.1 eV, so beside a steep edge they take in its tail.", "The rest of the states lies in shells that aren't named, such as most elements' outer s, or in no orbital, as between the atoms. Most metals' empty p shells aren't projected on, so their neighbours' counts and shares take in part of that weight.", "These states are calculated without spin–orbit coupling, which would split Au 5d.", "The remaining notes are on the crystal's structure and ground state.", "r²SCAN can give a metal moments that are too large, or that the real one lacks, and can choose the wrong order."], "caution": "The crystal's structure or ground state is in some doubt; see the notes after the results.", "structure": {"cell": {"a": 4.839}, "sites": [["V", "6f", 0.2536, 0, 0.5], ["Au", "1a", 0, 0, 0], ["Ge", "1b", 0.5, 0.5, 0.5]], "relaxed_in": "r²SCAN", "starting_structure": "a calculated one, made by putting other elements into a structure from the Materials Project or the Crystallography Open Database and relaxing it with the learned potential PET-OMat"}, "values": {"filled_shells": {"V 3d": {"electrons_per_atom": 4.0, "centre_eV": -1.52, "lower_mark_eV": -4.1, "upper_mark_eV": -0.3}, "Au 5d": {"electrons_per_atom": 9.4, "centre_eV": -5.96, "lower_mark_eV": -6.2, "upper_mark_eV": -4.6}, "Ge 4s": {"electrons_per_atom": 1.4, "centre_eV": -9.62, "lower_mark_eV": -10.2, "upper_mark_eV": -6.1}, "Ge 4p": {"electrons_per_atom": 3.3, "centre_eV": -3.65, "lower_mark_eV": -5.3, "upper_mark_eV": -1.5}}, "states_at_the_fermi_level_per_eV_per_atom": 1.1, "mean_states_per_eV_per_atom_in_ranges_from_the_fermi_level": {"−1.5 to 0 eV": 1.23, "−0.3 to 0 eV": 1.14, "0 to 0.3 eV": 0.77, "0 to 1.5 eV": 0.77}, "shares_at_the_fermi_level_percent": {"V 3d": 87, "Au 5d": 3, "Ge 4p": 2, "the rest": 8}, "states_at_the_fermi_level_per_eV_per_atom_of_its_element": {"V 3d": 1.27, "Au 5d": 0.23, "Ge 4s": 0.016, "Ge 4p": 0.22}}, "ground_state": {"method": "r²SCAN", "program": "our DFT code", "energy_above_hull_meV_per_atom": 17, "magnetic_order": "antiferromagnetic"}, "notes_on_the_results": {"notes": ["Within 1.5 eV of the Fermi level the density of states, per eV and atom and averaged over about 0.1 eV, is highest (1.80) at −1.25 eV. It stays above half of that from −1.98 to −0.78 eV, which reaches beyond those 1.5 eV. Within 1.5 eV of the Fermi level it is lowest (0.33) at +0.50 eV.", "The remaining notes are on the crystal's structure and ground state.", "In its magnetic order, a distortion strains the crystal by up to 1.0% and shifts atoms by up to 0.04 Å, which is averaged out in the structure that is given."]}, "run_times": {"this_property": ["Our DFT code, r²SCAN single point with density of states (8 atoms, 8×8×8 k-mesh, 14×14×14 k-mesh for the density of states, spin-polarised): 94 s on 16 vCPUs (AMD EPYC)."]}}